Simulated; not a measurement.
{"material": "A free film of monoclinic (P2₁/c) Hf0.5Zr0.5O2 with (-111) faces, 5 layers of cations thick, at its crystal's own lattice, with 4 × (O replaced by 2 F) on each face of the cell", "series": ["A free film of monoclinic (P2₁/c) Hf0.5Zr0.5O2 with (-111) faces, 5 layers of cations thick, at its crystal's own lattice, with both faces ended alike. What changes is the ending.", "A free film of a compound in the phase monoclinic (P2₁/c) with (-111) faces, 5 layers of cations thick, at its crystal's own lattice, with 4 × (O replaced by 2 F) on each face of the cell. What changes is the compound.", "A free film of monoclinic (P2₁/c) Hf0.5Zr0.5O2 with (-111) faces, 5 layers of cations thick, at its crystal's own lattice, with n × (O replaced by 2 F) on each face of the cell. What changes is the number n.", "A free film of monoclinic (P2₁/c) Hf0.5Zr0.5O2 with (-111) faces, at its crystal's own lattice, with 4 × (O replaced by 2 F) on each face of the cell. What changes is the thickness.", "A free film of Hf0.5Zr0.5O2 with faces that come from the fluorite cube's {111}, 5 layers of cations thick, at its crystal's own lattice, with 4 × (O replaced by 2 F) on each face of the cell. What changes is the phase and its face."], "method": "Plane-wave PAW DFT in VASP 6.6.1, with static nuclei and a 600 eV cutoff, on a neutral periodic film of Zr10Hf10O32F16 with 14 Å of vacuum and a dipole correction. It was cut from the crystal's r²SCAN+rVV10 structure (indexed on a cell of 5.107, 5.209 and 5.268 Å at 90.0°, 99.2° and 90.0°), with a face of 6.726 × 7.295 Å at 63.6°. Hf and Zr fill alternate planes, which cross the film. Energies are on a 1×2 k-mesh that is shifted off Γ. Levels are on a 2×2 one with Γ, which can miss a band's edge, and so are HSE06's energies, as differences from r²SCAN+rVV10's. One-shot HSE06 is HSE06's energy and levels on r²SCAN+rVV10's orbitals, without self-consistency. There is no vibrational energy, substrate or electrode. The learned potential PET-MAD, with an electrostatic term of ours, relaxed 3210 arrangements of a face on 4 cuts of the crystal, with the inside held, and then 90 whole films. It also relaxed 18 starts made from the forms that like films take at another thickness or strain, in a smaller cell or in a like compound, or from its own with Hf and Zr exchanged. This film comes from such a start. With steps from PET-MAD, r²SCAN+rVV10 relaxed 12 structures, and this is the lowest that keeps the phase. The others ended +0.10, +0.11, +0.14, +0.15, +0.16, +0.27, +0.35, +0.49, +0.50, +0.50 and +0.62 eV from it. No larger cell was searched, and no other phase unless this film or a like one fell into it. Every atom was free, with no symmetry. The other functionals' values are single points on that structure and on its crystal's. By our own marks, a film keeps its phase if at most a twentieth of its middle layers' bonds break, as few are new, and as vectors they lie within 0.42 Å of the crystal's on average. A bond that moves by over 1.2 Å counts as broken.", "known_errors": ["We have no measured energy for this sort of ending.", "The crystals' ionisation energies in HSE06, one-shot or self-consistent, against 9 from photoemission on oxides and GaN: 7% off on average (our mark is 10%), and 3 are too large in size; the changes between them are 71% off (mark 50%), and 24 of 27 go the right way. This missed our marks.", "A search with twice the effort, from another seed, found a lower form, by over 0.02 J/m², in 3 of 34 films with an ending or moved ions that keep their phase. The largest gain was 0.09 J/m², or 8% of their mean surface energy.", "The records give the forms so found, but a film with no such start may have missed as much.", "In PBEsol, Quantum ESPRESSO's energies for each area differ from VASP's by 1.1% on average, in 82 of our bare films.", "On average over the 306 of our bare Hf0.5Zr0.5O2 films that had both, one-shot HSE06 differs from self-consistent HSE06 by 0.2% in the energy for each area, +0.05 eV (+0.6%) in the ionisation energy and +0.13 eV (+2.4%) in the gap."], "thickness_at_the_crystal's_density_nm": 1.57, "r²SCAN+rVV10_phase": "Of the 50 bonds that its middle has as cut, it has broken 0, and it has made 0 new. As vectors they lie 0.05 Å from the crystal's. The coordination there is 6.7. So it keeps its phase.", "energies": {"about": "The film's energy over that of its crystal and the gases, for the area of its two faces, so it's their mean. The cell takes up 16 HF and gives off 8 H2O, as free molecules at 0 K.", "surface_energy_J_per_m2": {"r²SCAN+rVV10": -1.113, "r²SCAN": -1.223, "PBEsol": -0.968, "LDA": -1.212, "one-shot HSE06": -0.977}, "the_compound's_usual_phase": "monoclinic (P2₁/c)", "the_film's_energy_over_that_phase's_crystal_and_the_gases_meV_per_cation": {"r²SCAN+rVV10": -305.6, "r²SCAN": -335.7, "PBEsol": -265.6, "LDA": -332.6, "one-shot HSE06": -268.1}, "coverage": "9.10 × (O replaced by 2 F) per nm²", "energy_of_the_change_from_the_bare_film_eV": {"for": "each (O replaced by 2 F)", "r²SCAN+rVV10": -1.744, "r²SCAN": -1.66, "PBEsol": -1.437, "LDA": -1.752, "one-shot HSE06": -1.413, "methods_agree_on_the_sign": "yes"}}, "r²SCAN+rVV10_stress": {"about": "The film's stress beyond its crystal's, as the mean of its two faces. It's positive where a face would shrink, and x is along the cell's first axis.", "surface_stress_N_per_m": {"xx": -0.38, "yy": -1.34, "xy": -0.6}}, "levels_eV": {"the_top's_vacuum_over_the_bottom's": {"r²SCAN+rVV10": 0.03, "r²SCAN": 0.03, "PBEsol": 0.04, "LDA": 0.02}, "about_the_edges": "Against the vacuum beside each face. The film's own edges are its last filled and first empty levels, wherever in the film they lie. The crystal's edges are those of the bulk, placed by the mean potential at the middle layers' cations, so they leave out surface states and confinement.", "the_film's_own_edges": {"r²SCAN+rVV10": {"top": {"ionisation_energy": 9.66, "electron_affinity": 5.25}, "bottom": {"ionisation_energy": 9.63, "electron_affinity": 5.22}, "gap": 4.41}, "one-shot HSE06": {"top": {"ionisation_energy": 10.39, "electron_affinity": 4.79}, "bottom": {"ionisation_energy": 10.36, "electron_affinity": 4.76}, "gap": 5.61}}, "the_crystal's_edges": {"r²SCAN+rVV10": {"top": {"ionisation_energy": 9.6, "electron_affinity": 5.34}, "bottom": {"ionisation_energy": 9.57, "electron_affinity": 5.31}, "gap": 4.27}, "one-shot HSE06": {"top": {"ionisation_energy": 10.33, "electron_affinity": 4.89}, "bottom": {"ionisation_energy": 10.3, "electron_affinity": 4.86}, "gap": 5.44}}, "change_in_the_crystal's_ionisation_energy_from_the_bare_film_as_the_faces'_mean": {"r²SCAN+rVV10": 2.38, "one-shot HSE06": 2.38, "methods_agree_on_the_sign": "yes"}}, "r²SCAN+rVV10_structure": {"about": "Coordinations are Hoppe's effective ones, with their weighted bond lengths. An anion's charge is Bader's, with its hydrogens'. A face's anions are those down to 1.2 Å under its outer layer of cations.", "space_group_within_0.05_A": "P1", "its_cut_leaves_two_like_faces": true, "the_crystal": {"coordination": 6.7, "bond_A": 2.134, "bader_charge_e": 2.67, "anions": ["4 O on 3 cations at 2.09 Å, -1.31 e", "4 O on 4 cations at 2.20 Å, -1.36 e"]}, "layers_of_cations_from_the_top": {"coordination": [6.6, 6.8, 6.7, 6.8, 6.6], "bond_A": [2.107, 2.133, 2.131, 2.133, 2.107], "bader_charge_e": [2.73, 2.68, 2.66, 2.68, 2.73]}, "spacings_between_them_A": [3.306, 3.156, 3.155, 3.309], "their_changes_from_the_crystal's_percent": [5.1, 0.3, 0.3, 5.1], "each_face's_anions_and_any_foreign_ones_inside": {"top": ["2 F on 1 cation at 1.89 Å, -0.65 e", "3 F on 2 cations at 2.14 Å, -0.74 e", "2 F on 3 cations at 2.26 Å, -0.77 e", "2 O on 3 cations at 2.06 Å, -1.25 e", "2 O on 4 cations at 2.20 Å, -1.33 e"], "bottom": ["2 F on 1 cation at 1.89 Å, -0.65 e", "2 F on 2 cations at 2.14 Å, -0.72 e", "3 F on 3 cations at 2.27 Å, -0.77 e", "2 O on 3 cations at 2.06 Å, -1.26 e", "2 O on 4 cations at 2.20 Å, -1.33 e"], "inside": ["2 F on 3 cations at 2.29 Å, -0.79 e"]}, "cell_A": [[6.726, 0.0, 0.0], [3.239, 6.537, 0.0], [0.0, 0.0, 31.7]], "fractional_positions": {"F": "0.4868 0.2155 0.7794; 0.6249 0.5970 0.7539; 0.2021 0.7220 0.7442; 0.2994 0.0108 0.7411; 0.8113 0.1854 0.7332; 0.4305 0.4772 0.6922; 0.1117 0.8961 0.6786; 0.7181 0.1674 0.6603; 0.9979 0.7185 0.3395; 0.6136 0.9929 0.3216; 0.2932 0.4098 0.3091; 0.9012 0.7005 0.2669; 0.4250 0.8789 0.2593; 0.5243 0.1710 0.2561; 0.0989 0.2917 0.2460; 0.2269 0.6801 0.2206", "O": "0.1468 0.3766 0.7220; 0.7015 0.8753 0.7140; 0.7899 0.5334 0.6773; 0.3508 0.0752 0.6697; 0.0833 0.5999 0.6393; 0.4548 0.7168 0.6278; 0.9987 0.2421 0.6217; 0.6957 0.8892 0.6050; 0.4203 0.2647 0.5944; 0.0977 0.9132 0.5787; 0.6586 0.4352 0.5724; 0.0160 0.5532 0.5610; 0.3963 0.9653 0.5394; 0.7573 0.0872 0.5281; 0.3123 0.6117 0.5216; 0.9995 0.2566 0.5064; 0.7235 0.6330 0.4936; 0.4014 0.2831 0.4791; 0.9632 0.8051 0.4732; 0.3205 0.9220 0.4609; 0.7014 0.3338 0.4397; 0.0613 0.4576 0.4289; 0.6169 0.9810 0.4219; 0.3019 0.6250 0.4056; 0.0264 0.9998 0.3949; 0.7143 0.6524 0.3789; 0.2658 0.1749 0.3739; 0.6335 0.2881 0.3619; 0.3662 0.8217 0.3310; 0.9236 0.3610 0.3232; 0.0117 0.0178 0.2863; 0.5702 0.5164 0.2792", "Hf": "0.4969 0.1843 0.7207; 0.4749 0.7472 0.7052; 0.8058 0.5804 0.6108; 0.7720 0.1260 0.5947; 0.1209 0.9467 0.5112; 0.0765 0.4964 0.4983; 0.4222 0.3159 0.4112; 0.3804 0.8677 0.3963; 0.7021 0.6722 0.3113; 0.7032 0.2285 0.3001", "Zr": "0.0123 0.6663 0.7014; 0.0130 0.2223 0.6897; 0.3373 0.0245 0.6044; 0.2953 0.5758 0.5898; 0.6414 0.3966 0.5024; 0.5964 0.9454 0.4896; 0.9462 0.7664 0.4059; 0.9124 0.3115 0.3901; 0.2434 0.1435 0.2952; 0.2185 0.7075 0.2793"}}, "run_times": ["a crystal's r²SCAN+rVV10 relaxation in VASP, with steps from PET-MAD (12 atoms): 255 s on 16 vCPUs (AMD EPYC).", "a search of the faces with the learned potential PET-MAD, 8 runs (60 to 68 atoms): 226 to 1,010 s each on 16 vCPUs (AMD EPYC, Intel Xeon).", "a film's r²SCAN+rVV10 relaxation in VASP, with steps from PET-MAD, 13 runs (60 to 68 atoms): 659 to 1,978 s each on 16 vCPUs (AMD EPYC, Intel Xeon).", "relaxations with the learned potential PET-MAD, 7 runs (60 to 68 atoms): 34 to 62 s each on 8 vCPUs (AMD EPYC, Intel Xeon).", "a film's single points in VASP, in r²SCAN+rVV10, r²SCAN, PBEsol and the LDA, with Bader's charges by critic2, 2 runs (60 to 68 atoms): 1,228 to 1,913 s each on 16 vCPUs (AMD EPYC).", "a film's one-shot HSE06 single point in VASP, after one in r²SCAN+rVV10 (68 atoms): 1,065 s on 32 vCPUs (Intel Xeon).", "a crystal's single points in VASP, in r²SCAN+rVV10, r²SCAN, PBEsol and the LDA, with Bader's charges by critic2 (12 atoms): 233 s on 8 vCPUs (AMD EPYC).", "a crystal's one-shot HSE06 single point in VASP, after one in r²SCAN+rVV10, 2 runs (12 atoms): 210 to 269 s each on 8 vCPUs (AMD EPYC).", "a crystal's single points in VASP, in r²SCAN+rVV10, r²SCAN, PBEsol and the LDA, with Bader's charges by critic2 (12 atoms): 322 s on 16 vCPUs (AMD EPYC).", "a film's one-shot HSE06 single point in VASP, after one in r²SCAN+rVV10 (60 atoms): 1,235 s on 16 vCPUs (Intel Xeon).", "a molecule's r²SCAN+rVV10 relaxation in VASP, and its single points in the other functionals, 2 runs (2 to 3 atoms): 457 to 496 s each on 16 vCPUs (AMD EPYC)."]}